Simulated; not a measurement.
{"formula": "Cu2(CH4N2S)(CN)2", "space_group": "P2_1", "property": "Bader charges", "method": {"name": "r²SCAN, with Bader's analysis of the density", "program": "our DFT code", "known_error": "In our tests on over 100 crystals, our DFT code's and VASP's mean charges of an element differed by 0.01 e in the median, and by about 0.3 e at most, in perchlorates, where our DFT code's match a calculation with all the electrons."}, "notes": ["Sites are numbered by element in the order of the structure's list, and are given only where an element's atoms differ by 0.05 e or more.", "A Bader charge is not an oxidation state: in a salt it's usually smaller, and in an alloy it also counts how the atoms share the space.", "Our own script averages the atoms' charges, and gives any maximum of the density on a bond between two like atoms of a non-metal or metalloid to those atoms.", "The remaining notes are on the crystal's structure and ground state.", "r²SCAN puts Cu's and Ag's filled d levels too high, so such a compound's gap is typically 0.6 to 1.1 eV too narrow, and can close."], "caution": "The crystal's structure or ground state is in some doubt; see the notes after the results.", "structure": {"cell": {"a": 3.67, "b": 12.98, "c": 7.132, "beta": 94.8}, "sites": [["Cu", "2a", 0.2018, 0, 0.1515], ["Cu", "2a", 0.0092, 0.8322, 0.5558], ["C", "2a", -0.0733, 0.6985, 0.6398], ["C", "2a", 0.1103, 0.9679, 0.9], ["C", "2a", 0.5338, 0.2594, 0.7984], ["N", "2a", -0.1293, 0.6188, 0.708], ["N", "2a", 0.0442, 0.9357, 0.7479], ["N", "2a", 0.4013, 0.2685, 0.9642], ["N", "2a", 0.3768, 0.668, 0.2648], ["H", "2a", 0.346, 0.3388, 0.0149], ["H", "2a", 0.2813, 0.6624, 0.3933], ["H", "2a", 0.3703, 0.2073, 0.0495], ["H", "2a", 0.4255, 0.6021, 0.1952], ["S", "2a", 0.5765, 0.3687, 0.6582]], "relaxed_in": "r²SCAN", "starting_structure": "a measured one from the Crystallography Open Database"}, "values": {"mean_charges_e": {"Cu": 0.66, "C": 0.87, "N": -1.39, "H": 0.48, "S": -0.25}, "charges_of_unlike_sites_e": {"C1": 0.75, "C2": 0.71, "C3": 1.14, "N1": -1.52, "N2": -1.47, "N3": -1.3, "N4": -1.29}, "mean_basin_volumes_Å3": {"Cu": 15.2, "C": 10.2, "N": 18.0, "H": 3.2, "S": 22.1}}, "ground_state": {"method": "r²SCAN", "program": "our DFT code", "energy_above_hull_meV_per_atom": 170, "magnetic_order": "none"}, "notes_on_the_results": {"notes": ["The remaining notes are on the crystal's structure and ground state.", "The crystal's relaxation moved far from the starting structure."]}, "run_times": {"this_property": ["Our DFT code, r²SCAN single point with Bader charges (28 atoms, 112 k-points): 20 s on 16 vCPUs (AMD EPYC)."]}}